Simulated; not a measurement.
{"defect": "a dangling bond on Ga, backed by three N", "passivant": "OH", "place": "0.5 Å into the Al₀.₂₅Ga₀.₇₅N from interface 1, the metal face, (0001), of Al₀.₂₅Ga₀.₇₅N under SiO₂", "stack": "SiO₂ on the polar faces of Al₀.₂₅Ga₀.₇₅N", "series": ["one dangling bond's passivants (at H155, a dangling bond on Ga, backed by three N) in a stack of SiO₂ on the polar faces of Al₀.₂₅Ga₀.₇₅N, by the passivant", "OH on the dangling bonds in a stack of SiO₂ on the polar faces of Al₀.₂₅Ga₀.₇₅N"], "model": "The clean cell has 266 atoms and is 11.5 × 11.5 Å in the plane. It repeats 12 Å of Al₀.₂₅Ga₀.₇₅N and 13 Å of amorphous SiO₂, with no vacuum. In the plane the Al₀.₂₅Ga₀.₇₅N has r²SCAN's lattice constant of GaN (a = 3.184 Å). About a quarter of each plane's cations are Al, at random, but its band edges are an ordered alloy's. The film is one small, fully bonded network of about 2.3 g/cm³, which stands in for the glass. Interface 1 has nine Ga–O and three Al–O bonds to the film. Interface 2 has seven N–Si and four N–Ga bonds to the film, with four Ga atoms in the film beside it. Both faces' bonding was chosen by counting electrons, to fill every bond and to offset the crystal's polarisation. The cell has one threefold Al atom and three threefold O atoms. The cell began with the bonds of a model of SiO₂ on the polar faces of GaN. That is one of 48 networks that were annealed by switching bonds under a model of springs, with six H atoms on chosen sorts of site. The learned potential PET-MAD relaxed the lowest, and r²SCAN chose among eight for a low energy, a clean gap, a small field in the channel and a usual density. The cell was aged until 47 anneals and pushes with PET-MAD proposed nothing that r²SCAN put 0.01 eV lower. r²SCAN then relaxed its atoms and its period. A real interface has many local structures, and this is only one.", "method": "Plane-wave PAW DFT in our DFT code, with waves that fade out about a cutoff of 510 eV and end at 561, the one k-point (¼, ¼, ¼) and 0.01 eV of Gaussian smearing. The meta-GGA r²SCAN and the screened hybrid HSE06 each relaxed all the atoms, at a fixed lattice. The learned potential PET-MAD, which knows no charge, relaxed 12 starts of the bare defect and 56 with the passivant, and proposed their forms. Rough neutral single points, and then the relaxed states' orbitals, suggested which charges could be stable with the Fermi level between about -1.0 and 5.3 eV on HSE06's scale below. No charge past ±4 was tried, nor past ±2 in a cell that differs from the clean one only by an O atom or an added H. r²SCAN relaxed the likeliest forms, and any that were built by rule, with the charge +1, 0 or −1 when bare and +2, +1 or 0 with the passivant. In each charge that the passivated one held, it also relaxed any new form among the lowest two that another learned potential found from those forms and 32 or more distortions. For the passivated defect that search had two rounds, whose starts and forms are counted together, repeats included. The second had more and other distortions, and handed up to twice as many forms to r²SCAN. HSE06 relaxed the lowest of them, and further starts. Each charge's lowest state was then solved again with a free spin and a search for lower electronic states. A charge counts only if it stays at the defect, and its periodic images are removed by this study's own solution of Komsa and Pasquarello's model for layered dielectrics. The single points are only of the charges that HSE06 holds. So small a cell can't show a shallow level. A layer's band edges are calculated apart, in the same functional on a k-mesh, and lined up by the potential at its inner atoms. They are the bulk material's, and lack a thin layer's confinement, though a monolayer's are those of the lone sheet. A crystal's have r²SCAN's shift from spin–orbit coupling, which nothing else has, and a glass's lie in the tails of its bands. No energy has vibrations or temperature.", "known_errors": "Against 10 measured activation energies of H₂'s reaction with dangling bonds and of the H's loss, with zero-point terms, HSE06 was 0.35 eV off on average (16% of their size). That missed our marks, but beat predicting no change between like cases. The others' mean misses were: HISS 0.36 eV (17%), r²SCAN 0.39 eV (18%). At the Si and Ge of a channel, its barriers counted from H₂ in the gas were on average 0.33 eV too low (21%), and its energies to free an H atom 0.48 eV too high (18%). Some of the measured barriers count from H₂ dissolved in the oxide, which could move that first error by 0.1 eV (6%) either way. Those are all in Si, SiGe, SiC or SiO₂, and no other material's, passivant's or step's energy was checked. r²SCAN's anharmonic X–H stretches were on average 2.6% from 12 measured ones, some of them on free surfaces. That failed our check, as it did no better between like cases than predicting no change. Against 10 measured levels of dangling bonds at Si and SiC under SiO₂, HSE06 was 0.58 eV off on average (28% of the gap). That failed our check, as it did no better between like cases than predicting no change. On Si its +1/0 levels were on average 0.31 eV too low (28%), and its 0/−1 levels 0.13 eV too high (12%). On SiC those of a C adatom over a second-layer C, which may not be the measured centre, were 2.01 eV too high (62%). On the hollow site, which was tried afterwards, its +1/0 level was 0.43 eV too low (13%), and its 0/−1 level 0.92 eV too high (28%). Against 46 measured levels of main-group defects in bulk crystals, placed in the middle of such stacks' channels, HSE06 gave a value for 43, and was 0.13 eV off on average (7% of the gap). That missed our marks, but beat predicting no change between like cases. Against 24 measured levels of transition metals placed likewise, HSE06 was 0.18 eV off on average (13% of the gap). That passed our check. Against 9 measured levels in insulators, which are less surely assigned, HSE06 gave a value for 7, and was 0.54 eV off on average (8% of the insulator's calculated gap), mostly too low. That missed our marks, but beat predicting no change between like cases. Against 36 measured valence offsets at insulators, HSE06 was 0.73 eV off on average (36% of their size), mostly too low. That missed our marks, but beat predicting no change between like cases. HSE06's isotropic hyperfine couplings were a median of 22% from 9 measured ones. That missed our marks, but beat predicting no change between like cases. This stack's HSE06 barrier for holes from Al₀.₂₅Ga₀.₇₅N into amorphous SiO₂, at its (0001) face, is 2.27 eV (70%) under one laboratory's measurement. A 4×4 k-mesh moved r²SCAN's formation energies of seven defects by up to 0.03 eV (about 1%) in a stack on Si that is 12 Å wide, and a Si vacancy's by 0.18 eV (about 5%) in one of 11 Å. The search for forms had one round unless the method says two, and it can miss a lower one, above all in a glass. After one round, a harder search put some charge over 0.1 eV lower in r²SCAN in 18 of 70 random defects, by 0.55 eV on average (19% of those formation energies) and up to 1.3. After two, a third round did so in 8 of 50 others, by 0.47 eV on average (23% of those formation energies) and up to 1.0. A state with fewer than two unpaired electrons had our DFT code's light search for lower electronic states, and its standard one lowered none of 180 such states. In 139 defects, VASP's r²SCAN levels on the same structures differed by 0.02 eV on average (0.8% of the first layer's HSE06 gap). In 73 cases drawn at random, a wider search from another seed found a passivated form over 0.1 eV lower in r²SCAN for 21, by up to 3.44 eV (74% of its binding energy). In 69 cases, VASP's r²SCAN binding energy on the same structures differed by 0.03 eV on average (0.5%).", "notes": ["The stack was built round an H atom at this site, so a larger passivant may have less room than one that was there as the insulator grew.", "In each charge the search preferred forms in which the passivant stays as a cap on that atom. One with other bonds can be lower.", "In HSE06 the passivant isn't only a cap, as it also bonds to other atoms: in charge 0, Al141. Such a charge's energies aren't those of one bond.", "With the passivant: Other charges were tried only in r²SCAN, which gave none that HSE06 took up. This cell can't show a shallow level.", "With the passivant: The defect may have further levels in its own layer's wider gap, since a charge whose orbital lies in the bands of Al₀.₂₅Ga₀.₇₅N can't be kept on it here."], "conventions": "Edges, levels and orbitals count from each functional's own valence edge of Al₀.₂₅Ga₀.₇₅N, where that layer comes nearest to the bare defect. A built-in field makes that edge vary with depth, which moves any energy that changes the charge. A binding energy is what it takes to remove the passivant, and a reaction energy is negative where passivation gives energy off. An energy at an edge or at mid-gap has the Fermi level there in Al₀.₂₅Ga₀.₇₅N, and each defect in its lowest held charge. Atoms keep their numbers in the clean stack, added ones follow those, and z runs across the layers. Each near atom is at its periodic image nearest the defect, so a bond may cross the cell's edge. An IAO charge is an atom's charge in our DFT code's intrinsic atomic orbitals.", "band_edges_eV": {"HSE06": {"Al₀.₂₅Ga₀.₇₅N": {"valence": 0.0, "conduction": 3.72}, "amorphous SiO₂": {"valence": -0.98, "conduction": 6.49}}, "HISS": {"Al₀.₂₅Ga₀.₇₅N": {"valence": 0.0, "conduction": 4.6}, "amorphous SiO₂": {"valence": -1.25, "conduction": 7.29}}, "TASK": {"Al₀.₂₅Ga₀.₇₅N": {"valence": 0.0, "conduction": 3.68}, "amorphous SiO₂": {"valence": -0.89, "conduction": 7.61}}, "r²SCAN": {"Al₀.₂₅Ga₀.₇₅N": {"valence": 0.0, "conduction": 2.9}, "amorphous SiO₂": {"valence": -0.73, "conduction": 5.63}}, "G₀W₀ from HSE06, in the bulk crystal, on HSE06's scale, with no like correction to the defect's levels": {"known_error": "G₀W₀'s edges aren't shown to be better than the hybrids'. It has no vertex terms or vibrations, its gap of Si is 1.41 eV, or 26% over the 1.12 measured at room temperature, and a start from r²SCAN made seven crystals' gaps 6 to 15% narrower.", "Al₀.₂₅Ga₀.₇₅N": {"valence": -0.83, "conduction": 3.65}}}, "binding_energy_eV": {"against a free OH radical": {"with both in charge 0": {"HSE06": 5.26, "HISS": 5.38, "r²SCAN": 5.41}, "at the valence edge": {"HSE06": 2.1, "HISS": 1.77, "r²SCAN": 2.96}, "at mid-gap": {"HSE06": 3.96, "HISS": 4.07, "r²SCAN": 4.4}, "at the conduction edge": {"HSE06": 5.21, "HISS": 5.04, "r²SCAN": 5.41}}}, "reaction_energy_at_mid-gap_eV": {"exchanging atoms with O₂ molecules and H₂ molecules": {"HSE06": -3.57, "HISS": -3.84, "r²SCAN": -3.95}, "from H₂O, giving off 1/2 H₂": {"HSE06": -0.96, "HISS": -1.08, "r²SCAN": -1.47}}, "effect on the gap of Al₀.₂₅Ga₀.₇₅N": {"bare, it has a deep level in the gap; with the passivant, it is neutral across the gap": ["HSE06", "HISS", "r²SCAN"]}, "lowest_held_charges_as_the_Fermi_level_rises_through_that_gap": {"bare": {"HSE06": ["+1", "0", "−1"], "HISS": ["+1", "0", "−1"], "TASK": ["+1", "0", "−1"], "r²SCAN": ["+1", "0"]}, "passivated": {"HSE06": ["0"], "HISS": ["0"], "r²SCAN": ["0"]}}, "charge_transition_levels_eV": {"bare": {"+1/0": {"HSE06": 3.16, "HISS": 3.62, "TASK": 2.41, "r²SCAN": 2.45}, "0/−1": {"HSE06": 3.67, "HISS": 4.26, "TASK": 3.4, "r²SCAN": 3.05}}, "passivated": "No deep level was found."}, "agreement_of_the_functionals": {"spread_of_the_binding_energy_at_mid-gap": "0.44 eV, or 11% of HSE06's binding energy", "all_give_the_reaction_with_the_elements_one_sign": true, "all_give_one_effect_on_the_gap": true}, "bare_at_mid-gap_in_HSE06": [{"charge": "+1", "net_spin_moment_mu_B": 0, "atoms": [{"atom": "Ga149", "bonds_angstrom": {"N123": 1.927, "N133": 1.929, "N135": 1.996, "O152": 2.101}, "bond_angles_degrees": [74.1, 103.8, 107.4, 110.2, 117.3, 139.6], "iao_charge": 0.98, "iao_charge_in_the_clean_stack": 0.67}], "new_bonds_angstrom": {"Ga149–O152": 2.1}, "largest_move_of_a_host_atom_angstrom": {"within 5 Å": 1.05, "beyond": 0.34}, "included_correction_for_periodic_images_eV": 0.13}], "passivated_in_HSE06": [{"charge": "0", "net_spin_moment_mu_B": 0, "atoms": [{"atom": "O267", "bonds_angstrom": {"H268": 0.964, "Al141": 1.883, "Ga149": 2.14}, "bond_angles_degrees": [89.3, 114.8, 121.8], "iao_charge": -0.75}, {"atom": "H268", "bonds_angstrom": {"O267": 0.964}, "iao_charge": 0.42}, {"atom": "Ga149", "bonds_angstrom": {"N123": 1.915, "N135": 1.944, "N133": 1.968, "O267": 2.14}, "bond_angles_degrees": [78.9, 86.2, 110.2, 110.6, 116.7, 152.3], "iao_charge": 0.98, "iao_charge_in_the_clean_stack": 0.67}], "new_bonds_angstrom": {"Al141–O267": 1.88, "Ga149–O267": 2.14, "O267–H268": 0.96}, "largest_move_of_a_host_atom_angstrom": {"within 5 Å": 0.37, "beyond": 0.09}, "included_correction_for_periodic_images_eV": 0.0, "near_atoms_angstrom": {"O267": [0.6, 0.18, 0.15], "H268": [0.47, -0.23, 1.02], "Ga149": [-1.07, 0.05, -1.17], "Al141": [1.68, -0.61, -1.17], "N123": [0.11, -1.25, -1.94], "O152": [-0.26, -2.43, 0.5], "N135": [-0.72, 1.91, -1.59], "Ga142": [1.13, 2.35, -1.06], "O260": [-1.5, -1.03, 2.37], "N126": [2.32, 1.03, -1.83], "Si201": [-1.52, -2.42, 1.48], "Ga148": [-0.36, -3.0, -1.22], "N133": [-2.94, -0.41, -1.57], "O154": [2.75, 2.14, 0.44], "O219": [3.23, 0.07, 2.0], "Ga150": [-2.11, 3.18, -1.14], "Ga108": [0.1, -1.21, -3.82], "Ga120": [-0.76, 1.89, -3.63], "Ga146": [-3.4, -2.27, -1.01], "N104": [-1.26, 0.12, -4.27], "Ga118": [-3.01, -0.41, -3.57]}}], "hydrogen's_vibrations_in_r²SCAN": {"charge": "0", "stretches_with_only_that_bond's_atoms_moving_per_cm": [{"bond": "O267–H268", "length_angstrom": 0.967, "with_H": {"harmonic": 3744, "anharmonic_fundamental": 3573}, "with_D": {"harmonic": 2726, "anharmonic_fundamental": 2634}}]}, "charges_tried_and_not_held_with_the_passivant": {"r²SCAN": {"+2": "a hole lay in the stack's own filled states, wholly or in part", "+1": "a hole lay in the stack's own filled states, wholly or in part"}}, "run_times": ["r²SCAN relaxation in our DFT code, 9 runs (265 to 266 atoms): 43 to 245 s each on 16 vCPUs (AMD EPYC).", "search of the defect's forms with the learned potential PET-MAD, 3 runs (265 to 267 atoms): 111 to 292 s each on 16 vCPUs (AMD EPYC, Intel Xeon).", "r²SCAN single point with a search for lower states in our DFT code, 4 runs (265 to 266 atoms): 118 to 255 s each on 16 vCPUs (AMD EPYC).", "r²SCAN rough single points on the proposed forms in our DFT code, 4 runs (265 to 267 atoms): 43 to 277 s each on 16 vCPUs (AMD EPYC, Intel Xeon, Intel Xeon 6975P-C).", "HSE06 relaxation in our DFT code, 2 runs (266 to 267 atoms): 25 to 26 s each on one H100.", "HSE06 single point with a search for lower states in our DFT code, 4 runs (265 to 266 atoms): 35 to 41 s each on one H200.", "HSE06 relaxation in our DFT code, 4 runs (265 atoms): 15 to 24 s each on one H200.", "HISS single point with a search for lower states in our DFT code, 3 runs (265 atoms): 50 to 85 s each on one H200.", "HISS single point with a search for lower states in our DFT code, 2 runs (266 to 267 atoms): 54 to 73 s each on one H100.", "TASK single point with a search for lower states in our DFT code, 4 runs (265 to 266 atoms): 122 to 300 s each on 16 vCPUs (AMD EPYC).", "r²SCAN relaxation in our DFT code, 8 runs (267 atoms): 11 to 46 s each on one H100.", "relaxations with a learned potential, and not DFT, 2 runs (267 atoms): 11 to 20 s each on one shared H100.", "r²SCAN single point with a search for lower states in our DFT code (267 atoms): 14 s on one H100.", "HSE06 single point with a search for lower states in our DFT code (267 atoms): 40 s on one H100.", "r²SCAN displacements of hydrogen in our DFT code (267 atoms): 428 s on 16 vCPUs (Intel Xeon 6975P-C)."]}